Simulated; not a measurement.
{"formula": "Ca3Ta2O8", "space_group": "Cmce", "property": "large polarons", "method": {"name": "r²SCAN, by Fröhlich's model and Feynman's solution of it, from the band masses, the Born charges and the vibrations at Γ", "program": "dft", "known_error": "In our tests on six simple semiconductors and halides, the electrons' coupling lay within 20% of the value that follows from measurements in five (listed by Devreese, arXiv:cond-mat/0004497) and was half of it in CuCl (whose measured phonon we took from memory), and holes, edges of d or f bands and compounds of Pb, Bi or Po weren't tested."}, "notes": ["Spin–orbit coupling is left out. Where an edge is made of the levels of Ta, other than s levels, it can change that carrier's mass severalfold, and the other values change with the mass.", "Masses are in electron masses, at the polar phonons' energy from each band edge, and α is the Fröhlich coupling. The model leaves out short-range forces, which can trap a carrier whatever its α.", "The remaining notes are on the crystal's structure and ground state.", "In a wide-gap oxide of Ti, V, Nb, Ta, Mo or W, the gap in r²SCAN is typically 0 to 15% below the measured edge of absorption, by our tests."], "caution": "Some of these results are doubtful; see the notes after them.", "structure": {"cell": {"a": 6.791, "b": 12.611, "c": 9.216}, "sites": [["Ca", "4a", 0, 0, 0], ["Ca", "8e", 0.25, 0.142, 0.25], ["Ta", "8f", 0, 0.1148, 0.6179], ["O", "8f", 0, 0.0024, 0.252], ["O", "8f", 0, 0.2406, 0.7211], ["O", "16g", 0.2209, 0.114, 0.5015]], "relaxed_in": "r²SCAN", "starting_structure": "a calculated one from the Alexandria database"}, "values": {"electron_frohlich_coupling": 2.01, "electron_polaron_binding_meV": 135, "electron_polaron_mass_m_e": 0.78, "hole_frohlich_coupling": 5.84, "hole_polaron_binding_meV": null, "hole_polaron_mass_m_e": null, "mean_longitudinal_polar_phonon_meV": 65}, "ground_state": {"method": "r²SCAN", "program": "dft", "energy_above_hull_meV_per_atom": 95, "magnetic_order": "none"}, "notes_on_the_results": {"notes": ["ε∞ is 3.20 and ε₀ is 7.93, and 1/ε∞ − 1/ε₀, as a mean over directions, is 0.186. The longitudinal polar modes that screen most lie between 37 and 104 meV.", "Electrons, at Γ: the conductivity mass is 0.53, and α uses ⟨√m⟩² = 0.53. Summed over the polar modes, α is 2.01, and with a mean phonon of 65 meV the length √(ħ/2mω) is 10.5 Å. The polaron is bound by 135 meV, and its mass is 0.78.", "Holes, at Γ: the conductivity mass is 4.1, and α uses ⟨√m⟩² = 4.5. Summed over the polar modes, α is 5.84, and with a mean phonon of 65 meV the length √(ħ/2mω) is 3.6 Å. The polaron is bound by 425 meV, and its mass is 27. The polaron's binding and mass count as no value, since so strongly coupled a carrier may well trap itself and hop, which a large polaron's model doesn't describe.", "The remaining notes are on the crystal's structure and ground state.", "Another structure of this formula, one from the Materials Project in space group I4_1/a, lies 70 meV per atom below the crystal."]}, "run_times": {"this_property": ["r²SCAN DFPT Γ-point phonons, permittivity and Born charges with their ground state (26 atoms, 24 k-points, further k-points of its own for the field's response): 63 s on 16 vCPUs (AMD EPYC).", "r²SCAN single point with band energies (26 atoms, 24 k-points, bands at 56 k-points): 20 s on 16 vCPUs (AMD EPYC).", "r²SCAN single point with band energies, 3 runs (26 atoms, 24 k-points): from 12 s to 22 s (both of those: bands at 10 k-points) on 4 vCPUs (AMD EPYC), summing to 49 s.", "Together these used 25 vCPU-minutes."]}}